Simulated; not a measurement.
{"formula": "Ir3Ge4", "space_group": "C2/m", "property": "Bader charges", "method": {"name": "r²SCAN, with Bader's analysis of the density", "program": "our DFT code", "known_error": "In our tests on over 100 crystals, our DFT code's and VASP's mean charges of an element differed by 0.01 e in the median, and by about 0.3 e at most, in perchlorates, where our DFT code's match a calculation with all the electrons."}, "notes": ["A Bader charge is not an oxidation state: in a salt it's usually smaller, and in an alloy it also counts how the atoms share the space.", "Our own script averages the atoms' charges, and gives any maximum of the density on a bond between two like atoms of a non-metal or metalloid to those atoms.", "Electrons between the atoms, as in an electride, count as an atom's unless the density has a maximum there.", "The values leave out spin–orbit coupling."], "values": {"mean_charges_e": {"Ir": -0.75, "Ge": 0.57}, "mean_basin_volumes_Å3": {"Ir": 19.9, "Ge": 15.8}}, "structure": {"cell": {"a": 12.199, "b": 3.59, "c": 6.163, "beta": 114.44}, "sites": [["Ir", "2a", 0, 0, 0], ["Ir", "4i", 0.2551, 0, 0.3049], ["Ge", "4i", 0.1574, 0, 0.843], ["Ge", "4i", 0.403, 0, 0.706]], "relaxed_in": "r²SCAN", "starting_structure": "a calculated one from the Alexandria database"}, "ground_state": {"method": "r²SCAN", "program": "our DFT code", "energy_above_hull_meV_per_atom": 53, "magnetic_order": "none"}, "run_times": {"this_property": ["Our DFT code, r²SCAN single point with Bader charges (7 atoms, 768 k-points): 11 s on 16 vCPUs (AMD EPYC)."]}}